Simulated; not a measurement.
{"formula": "CrMn2B4", "space_group": "Immm", "property": "magnetocrystalline anisotropy and orbital moments", "method": {"name": "r²SCAN with spin–orbit coupling, in the projected form, by second variation, summed by tetrahedra", "program": "dft", "known_error": "On 20 ferromagnetic metals in our tests, given their measured structures and orders, it had the measured easy direction for 16 and the anisotropy constant within a factor of two for 10, but another order can reverse its sign. r²SCAN has no unique form for spins that can tilt. On 60 random magnets with small cells, in the DFT code but with smearing, older PAW data and coarser k-meshes, the spin–orbit part in its multicollinear form, which we trust less, differed from the projected form's by a median of 21%, and had the other sign for 6. In the projected form, second variation came within 10% of self-consistent runs for 56 of the 58 of those that had both."}, "notes": ["In the calculated order, spins are parallel out to 2.67 Å, and opposed in all of the Cr–Mn pairs at 2.78 Å and in none of the Cr–Cr pairs at 2.94 Å. The real crystal's pattern can be another.", "The anisotropy field is 2K/M, the magnetic hardness is √(K/μ₀M²), and the bound on the energy product is for a coercivity as large as that field.", "The anisotropy is for 0 K, and includes the dipolar energy. We haven't tested the orbital moments against measurements.", "An element's sites are numbered as they come in the structure.", "The remaining notes are on the crystal's structure and ground state.", "r²SCAN puts the magnetic metals Cr, Fe and Co too low in energy beside many of their compounds, so one that has been made can seem unstable, most of all where that element is among its competing phases.", "r²SCAN can give a metal moments that are too large, or that the real one lacks, and can choose the wrong order."], "values": {"anisotropy_constant_MJ_per_m3": 0.72, "anisotropy_energy_meV_per_magnetic_atom": 0.085, "easy_axis": "a", "hard_axis": "c", "direction_is_clear_of_the_k_point_error": true, "anisotropy_field_T": 2.5, "magnetic_hardness_parameter": 1.33, "bound_on_the_energy_product_kJ_per_m3": 101, "spin_magnetisation_T": 0.71, "orbital_moments_μB": {"spins along a": {"Cr": -0.011, "Mn": 0.014}, "spins along b": {"Cr": -0.012, "Mn": 0.015}}}, "structure": {"cell": {"a": 2.939, "b": 3.044, "c": 12.681}, "sites": [["Cr", "2a", 0, 0, 0], ["Mn", "4j", 0.5, 0, 0.186], ["B", "4i", 0, 0, 0.4331], ["B", "4j", 0.5, 0, 0.3593]], "relaxed_in": "r²SCAN", "starting_structure": "a calculated one, made by putting other elements into a structure from the Materials Project or the Crystallography Open Database and relaxing it with the learned potential PET-OMat"}, "ground_state": {"method": "r²SCAN", "program": "dft", "energy_above_hull_meV_per_atom": 2, "magnetic_order": "ferrimagnetic"}, "notes_on_the_results": {"notes": ["Spin–orbit coupling is added to the collinear state by second variation. In r²SCAN the spin moments within atomic spheres are Cr −1.23, Mn 2.33, B2 −0.06 μB. The magnetic atoms are taken to be those of Cr and Mn.", "The easiest direction is a. Spins along b cost 0.085 meV per magnetic atom more, and along c, the hardest, 0.113. The barrier between the first two is K = 0.72 MJ/m³, to within about 0.01 from the k-points and how they are summed.", "In meV per magnetic atom, the energy along b less that along a is made of +0.090 from spin–orbit coupling in second variation with smearing, −0.001 from removing the smearing and −0.004 from the dipolar fields between the atoms (without a sample's shape). Half the change in each element's spin–orbit energy is Cr −0.002, Mn +0.091, B +0.000. That splits what two elements cause together equally between them, and would add up to the first part if second order were exact.", "Orbital moments are means over a site's atoms, projected on orthogonalised (Löwdin) atomic orbitals, in second variation, and positive where parallel to the atom's spin.", "The dipolar part is summed over the spin density of the run without spin–orbit coupling. It leaves out each atom's field on itself, taking an atom to be all the points that lie nearest to it. With touching spheres as the atoms, it would be −0.003 meV per magnetic atom, in place of −0.004.", "In its projected form, r²SCAN sees the spin density only along the direction that is being tested, so a tilt of the spins away from that direction has no exchange field.", "The finest k-mesh has 5,400 points. The directions' energies are summed on it by tetrahedra, which have no smearing but converge more slowly with the k-mesh. The density, the spin and orbital moments and the elements' shares have a Gaussian smearing of 0.1 eV. The PAW data and the cutoff, of 528 eV, are the defaults of the DFT code."]}, "run_times": {"this_property": ["r²SCAN single point (7 atoms, 675 k-points, spin-polarised): 14 s on 4 vCPUs (Intel Xeon).", "NumPy and SciPy, dipolar sum over the spin density: 2 s on 4 vCPUs (Intel Xeon).", "r²SCAN single point with force-theorem magnetic anisotropy, continued from the converged state (7 atoms, 675 k-points, 5,400-point k-mesh for the non-self-consistent bands, spin-polarised): 2.0 min on 4 vCPUs (Intel Xeon).", "Together these used 9.1 vCPU-minutes."]}}